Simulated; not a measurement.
{"formula": "In6Ga5Sn", "space_group": "C2/m", "property": "relaxed structure and formation energy", "method": {"name": "r²SCAN", "program": "dft", "known_error": "On alloys and other crystals with few anions or none in our tests, it missed measured formation enthalpies by 0.05 eV per atom and volumes by 1.5% on average. Its competing phases and elements may have used any of our builds. Put on one zero, their energies agreed within 0.13 meV per atom in nine of ten, but about one magnetic run in fifty ended in another state."}, "notes": ["The hull is built from a list of measured and predicted phases of these elements, in the same method. Most of those were relaxed by a learned potential and then loosely by DFT, which in a few left the potential's cell as it was.", "The states at the Fermi level are averaged over about 0.1 eV.", "A label such as In1 counts that element's sites, in the structure's order.", "The formation energy is relative to tetragonal In, α-Ga and grey Sn.", "Our list of phases has no other structure of this formula, so none was compared.", "r²SCAN puts grey tin, the reference for Sn, about 0.1 eV per atom too far below white tin, the metal (against the real difference in Mehl et al., arXiv:2010.07168). So a metal's formation energy can be about 0.1 eV too high for each Sn atom, as our fit to measured intermetallics also finds, with a wide scatter. That changes its energy above the hull only where elemental Sn is a competing phase."], "values": {"formation_energy_eV_per_atom": 0.076, "energy_above_hull_meV_per_atom": 86, "cohesive_energy_eV_per_atom": 2.58, "band_gap_eV": 0.0, "states_at_fermi_level_per_eV_per_atom": 0.42, "unenhanced_sommerfeld_coefficient_mJ_per_K2_per_mol_of_atoms": 0.98, "density_g_per_cm3": 6.81, "volume_Å3_per_atom": 23.48, "magnetic_order": "none", "formation_energy_with_spin_orbit_eV_per_atom": 0.075, "band_gap_with_spin_orbit_eV": 0.0, "states_at_fermi_level_with_spin_orbit_per_eV_per_atom": 0.41, "dimensions_of_bonding": 3, "is_polar": false, "nearest_neighbours_Å": {"Ga–Ga": 2.68, "In–Ga": 2.85, "In–Sn": 2.99}, "neighbours": {"In1": "5 Ga (1 at 2.88, 2 at 2.94 and 2 at 2.99 Å), 1 Sn at 2.99 Å and 4 In (2 at 3.47 and 2 at 3.49 Å)", "In2": "5 Ga at 2.85 to 3.00 Å, 1 Sn at 3.23 Å and 4 In (1 at 3.47, 1 at 3.49 and 2 at 3.56 Å)", "Ga1": "6 In (4 at 2.85 and 2 at 2.88 Å) [octahedron, angles 75 to 105°]", "Ga2": "1 Ga at 2.68 Å and 6 In (2 at 2.91, 2 at 2.94 and 2 at 2.99 Å)", "Ga3": "6 In (2 at 2.85, 2 at 2.94 and 2 at 3.00 Å) and 1 Sn at 3.20 Å", "Sn": "6 In (2 at 2.99 and 4 at 3.23 Å) and 2 Ga at 3.20 Å"}, "lowest_mixture_of_other_formulas": [{"formula": "In", "space_group": "Cmce", "share_of_atoms": 0.5, "formation_energy_eV_per_atom": -0.019, "lies_below_the_elements_reference": true, "structure_is_by_analogy": true}, {"formula": "Ga", "share_of_atoms": 0.417}, {"formula": "Sn", "share_of_atoms": 0.083}], "energy_above_that_mixture_meV_per_atom": 86}, "structure": {"cell": {"a": 6.486, "b": 10.788, "c": 8.28, "beta": 103.45}, "sites": [["In", "4i", 0.1943, 0, 0.7208], ["In", "8j", 0.2243, 0.1818, 0.2221], ["Ga", "2a", 0, 0, 0], ["Ga", "4g", 0, 0.3759, 0], ["Ga", "4h", 0, 0.2032, 0.5], ["Sn", "2d", 0, 0.5, 0.5]], "relaxed_in": "r²SCAN", "before_relaxation": {"source": "a calculated one from the Alexandria database", "space_group": "C2/m", "cell": {"a": 6.38, "b": 10.492, "c": 8.866, "beta": 100.37}, "sites": [["In", "4i", 0.2131, 0, 0.737], ["In", "8j", 0.2336, 0.1768, 0.2324], ["Ga", "2a", 0, 0, 0], ["Ga", "4g", 0, 0.3632, 0], ["Ga", "4h", 0, 0.1885, 0.5], ["Sn", "2d", 0, 0.5, 0.5]]}}, "notes_on_the_results": {"notes": ["DFT reaches this structure both by itself and after a learned potential has taken the relaxation's first steps. No distortion of lower symmetry was looked for, except any that an order of spins or orbitals brings, so the crystal may be unstable against one.", "The values with spin–orbit coupling rest on a further run, with no atom moved. All the others leave it out. The coupling's change in the states at the Fermi level is only rough, above all near a band's edge, since its tetrahedra aren't corrected for the bands' curvature.", "No moments survive from a start with parallel spins."]}, "run_times": {"relaxation_and_ground_state": ["The learned potential PET-MAD, first guess at the structure, which DFT may not use (12 atoms): 13 s on 4 vCPUs (AMD EPYC).", "r²SCAN single point, 3 runs (12 atoms): from 15 s (30 k-points, spin-polarised) to 16 s (135 k-points, light settings) on 4 vCPUs (AMD EPYC), summing to 47 s.", "r²SCAN single point, 2 runs (12 atoms): 10 s (135 k-points, spin-polarised, light settings) and 17 s (360 k-points) on 16 vCPUs (AMD EPYC).", "r²SCAN relaxation, 5 runs (12 atoms): from 11 s (63 k-points, 6 steps) to 31 s (144 k-points, 13 steps) on 16 vCPUs (AMD EPYC), summing to 98 s.", "r²SCAN single point with band energies (12 atoms, 160 k-points, bands at 243 k-points): 32 s on 16 vCPUs (AMD EPYC).", "r²SCAN single point with density of states (12 atoms, 81 k-points, 648-point k-mesh for the density of states): 11 s on 16 vCPUs (AMD EPYC).", "r²SCAN+SOC single point with density of states (12 atoms, 81 k-points, 648-point k-mesh for the density of states): 67 s on 16 vCPUs (AMD EPYC).", "Together these used 67 vCPU-minutes."]}}